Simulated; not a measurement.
{"formula": "SrPd3Bi2", "space_group": "C2/m", "property": "optical response and colour of a metal", "method": {"name": "r²SCAN", "program": "dft", "known_error": "In our tests on 21 metals, its reflectance near 633 nm missed the measured one by 4 percentage points in the median, but by 19 to 28 in copper, TiN and AuAl₂, and in an earlier test by 38 in VN."}, "notes": ["The spectrum is that of independent particles, without local fields or spin–orbit coupling. The free electrons' damping isn't calculated, but taken as 0.1 eV. The transitions between bands are smeared by 0.1 eV, and their lifetimes, which would smooth peaks and dips, are left out.", "A reflectance is a flat surface's at normal incidence, and the colour is that of its mirror reflection in daylight. They and ε are means over polarisations. The film is free-standing and has that mean ε, and the sunlight is AM1.5G. The sphere is far smaller than the wavelength, and a value for a range is a mean over photon energy.", "The lowest plasmon is taken as the first energy at which ε₁ rises through zero with an ε₂ under 2, or under 5 if that zero is sharp. The strongest peak of energy loss can lie far higher. Over 8 eV ε₁ often grazes zero, so the plasmon can be many eV wide, and another zero could have counted. Its energy hasn't been tested against measurement."], "structure": {"cell": {"a": 17.139, "b": 4.815, "c": 6.735, "beta": 99.96}, "sites": [["Sr", "4i", 0.1181, 0, 0.1555], ["Pd", "4i", 0.069, 0, 0.6383], ["Pd", "4i", 0.2955, 0, 0.1006], ["Pd", "4i", 0.3663, 0, 0.5038], ["Bi", "4i", 0.2301, 0, 0.6982], ["Bi", "4i", 0.4809, 0, 0.2399]], "relaxed_in": "r²SCAN", "starting_structure": "a calculated one from the Alexandria database"}, "values": {"unscreened_plasma_energy_of_free_electrons_eV": 3.81, "least_unscreened_plasma_energy_over_polarisations_eV": 2.91, "polarisation_of_plasmon_and_onset": "in the direction in which the crystal conducts best", "lowest_plasmon_eV": 11.04, "interband_onset_eV": null, "reflectance_percent": {"450 nm": 45, "550 nm": 47, "633 nm": 50, "650 nm": 51}, "permittivity_at_633_nm": {"ε1": -1.5, "ε2": 13}, "interband_ε2": {"0.5 eV": 51, "0.75 eV": 35, "1 eV": 23, "1.25 eV": 25, "1.5 eV": 18, "2 eV": 13, "3 eV": 11, "5 eV": 6.6}, "plasmonic_quality_−ε1/ε2_at_633_nm": 0.11, "colour_CIELAB": {"L*": 74, "a*": 0, "b*": 2, "C*": 2}, "sunlight_absorbed_by_an_opaque_piece_percent": 44, "daylight_through_a_10_nm_film_percent": 33, "width_of_hyperbolic_range_eV": 0.0, "absorption_of_a_small_sphere_in_water_um2_per_um3": {"400 to 700 nm": 20, "700 to 1350 nm": 7.0}, "mean_interband_ε2_from_800_to_2500_nm": 29}, "ground_state": {"method": "r²SCAN", "program": "dft", "energy_above_hull_meV_per_atom": 6, "magnetic_order": "none"}, "notes_on_the_results": {"notes": ["The free electrons' plasma energy is 3.81 eV (4.5 along b, 3.8 at 30° from a and 2.9 at 40° from c). The plasmon is given for light polarised in the direction in which the crystal conducts best. That polarisation's ε₁ first rises through zero at 1.57 eV, but with an ε₂ of 13 that is too damped to count as a plasmon. The lowest zero that is sharp, or has little loss, is the plasmon at 11.04 eV.", "For light polarised in the direction in which the crystal conducts best, the ε₂ of the transitions between bands is already over 1 at 0.3 eV, the lowest energy that is looked at, so no onset is given. A clear window, in which it stays under 1 just above the plasmon, is looked for only where the plasmon lies under 5 eV.", "At 633 nm, by axis, ε is −5.7 + 12i at 20° from c, −1.1 + 15i at 30° from a and 2.4 + 12i along b. Depending on the polarisation, the reflectance runs from 42 to 54%, a contrast of 12 points.", "The absorption of a small sphere of it in water has no strong, clear peak between 0.5 and 5 eV, but rises to 68 μm² per μm³ by 5 eV. The sphere's plasmon needs ε₁ near −3.5 and a small ε₂.", "From 1.58 eV to 3.95 eV, ε₁ is negative for one polarisation and positive for another, and that is the widest of several such stretches. But to count as hyperbolic it has to be larger in size than ε₂ in both, and no such range is 0.05 eV wide. Within that stretch it comes nearest at 2.08 eV, where ε is −3.6 + 12i at 13° from c and 3.7 + 12i along b."]}, "run_times": {"this_property": ["r²SCAN single point with independent-particle optics (12 atoms, 240 k-points, 120-point k-mesh for the optics, 213 bands, k·p interpolation between the k-points): 68 s on 16 vCPUs (AMD EPYC)."]}}